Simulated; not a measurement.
{"what": "Modifying a surface, as before an etch: added Cl, on bare Al(110)", "coverage": "16 Cl atoms in the cell, which is 17.8 per nm², or 2 for each (1×1) cell of the unreconstructed face", "series": "The coverage changes, through 1, 2, 4, 6, 8, 12 and 16 in the cell.", "method": "Plane-wave PAW DFT in our DFT code, with a smooth cutoff centred on 570 eV, a shifted 3×4 mesh, a dipole correction, and Gaussian smearing of 0.2 eV, extrapolated to zero. Slabs and gases were relaxed in r²SCAN+rVV10. RPBE and rev-vdW-DF2 are single points on the r²SCAN+rVV10 structures and lattice, and of those only rev-vdW-DF2 has dispersion. The cell keeps the untreated lattice, so a modified layer can be strained. Energies have no zero-point, thermal or spin–orbit terms, and none is a barrier. Each slab's energy had a search for lower electronic states, spin-polarised ones included. Each gas is the lowest of a few shapes, in each functional's own lowest spin, which needn't be the measured ground state.", "starting_surface": "Al₆₄, over 90.0 Å². The slab was cut from the bulk crystal, with 8 atomic layers. The lowest 3 are held at the bulk's places.", "search": "Basin hopping with short anneals, on the learned potentials PET-MAD-XS and PET-MAD-S (1.6), which have no spin, tried 16,957 structures, with the added atoms on the surface, in its bonds and beneath it. From the lowest, 200 more were tried on another learned potential. In at least one round the lowest there didn't count, as part of its layer had come off or stood too high. The lowest structures with other added elements were also tried here, first on a learned potential. The surface's own atoms could move, but none was added or lost. A structure didn't count if a molecule had come off, if two like added atoms had bonded, if one lay among the held atoms, or if it stood over 6 Å above the starting top. As that limit had refused lower structures here, a last search of 8,503 more, and then on the other potential, allowed 9 Å. DFT calculated 24 of them and relaxed 18, with PET-MAD-S choosing the optimiser's steps. DFT ranked them without spin, apart from the few that had a search for lower states. The lowest in this cell needn't be the real surface's form, nor one that it can reach.", "known_errors": "This kind's check against measurements passed for structures, and missed for energies and levels. In r²SCAN+rVV10, 25 bond lengths of adatoms on metals, Si and Ge were off by a mean 1.3% (0.03 Å), and the commonest site was right in all 30 layers, though for I on Ni(100) the lowest structure was a rebuilt one, and not the measured overlayer. It overbound H, O, Cl and I on metals by a mean 12% of the bond to the free atom (0.41 eV in 14 cases, against a mark of 8%), and by 28% in the four with a halogen. On those 14, rev-vdW-DF2 erred by 12% and RPBE by 5%. They take the lowest calculated coverage, which can be below the measured one. In r²SCAN+rVV10, eight changes of a work function, ionisation energy or electron affinity were off by a mean 38% (0.51 eV, against a mark of 25%), and 11 of 12 measured signs were right. The largest error was 87% (2.6 eV), for O on diamond, where the search found a rebuilt layer that the real surface needn't have. Against nine measured enthalpies of reactions among main-group gases, the bare electronic energies were off by a mean 2% (0.16 eV) in r²SCAN+rVV10, 8% in RPBE, 5% in rev-vdW-DF2 and 2% in HSE06. Against four of tungsten's fluorides, which also lack spin–orbit coupling, r²SCAN+rVV10 overbound by a mean 7% (0.9 eV). Removal energies haven't been checked against measurements, and aren't etch rates. They can jump by several eV between coverages, with how well the hole heals. Of about 1,600 whose remaining atoms another calculation also reached, a fifth were over 10% lower with the rest in its lowest known form. RPBE's removal energies can be far below the others'. In one test each on Si, TiN and HfO₂, relaxing the slabs in RPBE at its own volume raised them by 1, 5 and 19% (up to 0.65 eV), which closed under a fifth of that difference. A second search, twice as hard and from another seed, ended over 0.05 eV a cell above or below the first in 3 of 78 plain overlayers, and in 33 of 76 rebuilt layers. Those 33 differed by a median 3% of the mean reaction energy (0.04 eV), and four by over 10%. On the same structures and one k-point, VASP differed from our DFT code by a mean 0.7% in both 173 reaction energies (0.01 eV) and 100 removal energies (0.03 eV). Lower structures can still have been missed. A rebuilt layer's shift of levels depends on the structure that its search ended in, which all the methods share. In 76 such layers a second search moved it by a mean 22% (0.24 eV) in r²SCAN+rVV10, and by up to 2 eV, with a change of sign. It moved 78 plain overlayers' shifts by a mean 4%, and seven of those by 0.05 to 0.5 eV.", "lowest_structure_in_r²SCAN+rVV10": "Back bonds broken in the cell: 26. Added atoms that lie beneath a neighbour: 7. Atoms other than H, N, O, S and halogens that lie over 1.2 Å from the starting places that they best match: 4 Al (up to 6.5 Å; 4 lifted by over 1.5 Å, and at most 6.1).", "reaction_energies_eV (negative is downhill)": [{"reaction": "1/2 Cl₂(g) → Cl(surface)", "mean_from_the_starting_surface": {"r²SCAN+rVV10": -2.38, "RPBE": -1.95, "rev-vdW-DF2": -2.23}, "methods_on_its_sign": "they agree", "mean_from_12_to_16_in_the_cell": {"r²SCAN+rVV10": -2.3, "RPBE": -1.87, "rev-vdW-DF2": -2.2}}, {"reaction": "Cl(g) → Cl(surface)", "mean_from_the_starting_surface": {"r²SCAN+rVV10": -3.69, "RPBE": -3.24, "rev-vdW-DF2": -3.64}, "methods_on_its_sign": "they agree"}, {"reaction": "HCl(g) → Cl(surface) + 1/2 H₂(g)", "mean_from_the_starting_surface": {"r²SCAN+rVV10": -1.42, "RPBE": -1.04, "rev-vdW-DF2": -1.37}, "methods_on_its_sign": "they agree"}], "taking_off_an_atom": {"about": "The energy to take one atom of the surface into the gas, alone or with ligands from within 5 Å. PET-MAD-S ranked up to 12 unlike atoms that have enough within that reach, mostly with only their own and the nearest others, and DFT relaxed what the easiest of those left behind. That had no further search, so each value is an upper bound on its reaction's energy in this cell. A lone atom was taken from a modified site. Bonds and moves are net changes, since a like atom can drop into the hole. Only these products were tried.", "from_this_surface": [{"leaves_as": "AlCl₂(g)", "its_unpaired_electrons_in_r²SCAN+rVV10": 1, "energy_eV": {"r²SCAN+rVV10": 2.59, "RPBE": 1.62, "rev-vdW-DF2": 2.46}, "methods_on_the_sign": "they agree", "bonds_cut": {"Al–Cl": 2}, "its_ligands": "It had 2 of its 2 ligands already.", "atoms_tried": 4, "largest_move_of_the_rest_Å": 0.71}, {"leaves_as": "AlCl(g)", "its_unpaired_electrons_in_r²SCAN+rVV10": 0, "energy_eV": {"r²SCAN+rVV10": 2.59, "RPBE": 1.96, "rev-vdW-DF2": 2.16}, "methods_on_the_sign": "they agree", "bonds_cut": {"Al–Cl": 3}, "net_bonds_gained_by_the_rest": {"Al–Cl": 2}, "its_ligands": "It had 1 of its 1 ligand already.", "atoms_tried": 4, "largest_move_of_the_rest_Å": 1.98}, {"leaves_as": "AlCl₃(g)", "its_unpaired_electrons_in_r²SCAN+rVV10": 0, "energy_eV": {"r²SCAN+rVV10": 1.23, "RPBE": -0.17, "rev-vdW-DF2": 1.05}, "methods_on_the_sign": "they disagree, though the two with dispersion agree", "bonds_cut": {"Al–Cl": 2}, "its_ligands": "It had 3 of its 3 ligands already.", "atoms_tried": 4, "largest_move_of_the_rest_Å": 1.24, "doubts": ["Some of these results are doubtful; see the notes after them."], "notes_on_the_results": {"doubts": ["In rev-vdW-DF2 the program warned of: density in vacuum."]}}], "from_the_starting_surface": [{"leaves_as": "Al(g)", "its_unpaired_electrons_in_r²SCAN+rVV10": 1, "energy_eV": {"r²SCAN+rVV10": 3.92, "RPBE": 3.27, "rev-vdW-DF2": 3.48}, "methods_on_the_sign": "they agree", "bonds_cut": {"Al–Al": 7}, "atoms_tried": 3, "largest_move_of_the_rest_Å": 0.09}]}, "the_modified_layer": {"about": "All in r²SCAN+rVV10, as means over each group. For the surface's own atoms, two numbers are the values before and after the modification. Bonds are judged by distance. A back bond joins two of the starting surface's atoms, other than H and terminal groups, and counts as broken once it's 25% longer or another atom has gone into it. ICOHP (more negative for a stronger covalent bond, and not a bond energy) and the bond order ICOBI come from our DFT code's own, still provisional projection, and compare only between bonds of the same elements. Bader's charges are left out where their basins are in doubt. Löwdin's depend on the projection, and show only trends.", "added_atoms": [{"atoms": "7 Cl, bonded to 2 Al, with at least one of those over 0.6 Å above it", "height_over_those_Å": 0.04, "Bader_charge_e": -0.86, "Löwdin_charge_e": -0.16, "Cl–Al": {"length_Å": 2.31, "range_Å": [2.25, 2.35], "ICOHP_eV": -4.56, "ICOBI": 0.54}}, {"atoms": "6 Cl, bonded to 1 Al", "height_over_those_Å": 0.79, "Bader_charge_e": -0.81, "Löwdin_charge_e": -0.28, "Cl–Al": {"length_Å": 2.081, "ICOHP_eV": -7.27, "ICOBI": 0.92}}, {"atoms": "3 Cl, bonded to 2 Al", "height_over_those_Å": 1.4, "Bader_charge_e": -0.87, "Löwdin_charge_e": -0.18, "Cl–Al": {"length_Å": 2.373, "range_Å": [2.22, 2.43], "ICOHP_eV": -4.02, "ICOBI": 0.5}}], "lowest_and_highest_added_atom_over_the_starting_top_Å": [0.61, 7.84], "mean_distance_to_the_nearest_like_added_atom_Å": {"Cl": 3.38}, "the_surface's_atoms": [{"atoms": "8 Al, bonded to 1 Cl of the added atoms", "rise_Å": 0.08, "Bader_charge_e": [0.0, 0.44], "change_of_Löwdin_charge_e": 0.14, "back_bonds_an_atom": {"before": 9.0, "kept": 7.5, "broken": 1.5}, "kept_back_bonds": {"to": "Al", "length_Å": [2.808, 2.877], "ICOHP_eV": [-1.9, -1.98], "ICOBI": [0.291, 0.311]}}, {"atoms": "3 lifted Al, bonded to 4 Cl of the added atoms", "rise_Å": 4.96, "Bader_charge_e": [-0.07, 2.47], "change_of_Löwdin_charge_e": 0.83, "back_bonds_an_atom": {"before": 7.0, "kept": 0.0, "broken": 7.0}}, {"atoms": "1 lifted Al, bonded to 6 Cl of the added atoms", "rise_Å": 3.7, "Bader_charge_e": [-0.07, 2.48], "change_of_Löwdin_charge_e": 0.73, "back_bonds_an_atom": {"before": 7.0, "kept": 0.0, "broken": 7.0}}], "broken_back_bonds_in_the_cell": 26}, "levels_eV": {"work_function_before_and_after": {"r²SCAN+rVV10": [4.18, 5.65], "RPBE": [4.03, 5.5], "rev-vdW-DF2": [4.26, 5.72]}, "its_change": {"r²SCAN+rVV10": 1.47, "RPBE": 1.47, "rev-vdW-DF2": 1.46}}, "other_structures": {"others_that_r²SCAN+rVV10_relaxed_to_within_0.01_to_0.2_eV_a_cell": 3, "some_with_other_sites_or_bonds (which needn't be the next lowest)": [{"r²SCAN+rVV10_energy_above_this_one_eV_a_cell": 0.01, "added_atoms": "6 Cl bonded to 1 Al; 6 Cl bonded to 2 Al, with at least one of those over 0.6 Å above it; 4 Cl bonded to 2 Al. Broken bonds of the surface's own: 26."}, {"r²SCAN+rVV10_energy_above_this_one_eV_a_cell": 0.39, "added_atoms": "6 Cl bonded to 1 Al; 4 Cl bonded to 2 Al; 4 Cl bonded to 2 Al, with at least one of those over 0.6 Å above it; 2 Cl bonded to 1 Al, with at least one of those over 0.6 Å above it. Broken bonds of the surface's own: 26."}]}, "structure": {"about": "Relaxed in r²SCAN+rVV10, in Cartesian Å, and without its 40 deepest atoms.", "cell": [[11.281, 0.0, 0.0], [0.0, 7.977, 0.0], [0.0, 0.0, 29.0]], "added": ["Cl 3.73 5.48 19.65", "Cl 3.82 0.96 18.74", "Cl 0.95 6.91 17.78", "Cl 5.68 3.58 17.21", "Cl 6.84 0.16 17.07", "Cl 2.27 3.69 17.05", "Cl 10.10 1.54 16.57", "Cl 3.98 6.18 16.09", "Cl 9.53 5.95 15.56", "Cl 4.09 1.62 15.26", "Cl 5.82 4.29 14.05", "Cl 0.45 0.14 13.92", "Cl 2.37 4.16 13.90", "Cl 8.14 0.61 13.85", "Cl 9.90 3.82 12.51", "Cl 4.23 7.78 12.42"], "others": ["Al 2.66 5.73 17.89", "Al 5.18 1.42 17.24", "Al 4.04 3.93 15.52", "Al 9.86 7.98 15.19", "Al 5.57 3.94 11.74", "Al 2.90 3.92 11.66", "Al 11.23 7.91 11.66", "Al 8.55 7.93 11.65", "Al 9.87 5.57 10.93", "Al 4.24 1.64 10.84", "Al 9.89 2.19 10.70", "Al 4.24 6.13 10.66", "Al 7.07 5.96 10.47", "Al 7.04 2.01 10.44", "Al 1.43 1.98 10.42", "Al 1.39 5.96 10.42", "Al 8.47 4.01 9.07", "Al 5.66 7.98 9.07", "Al 11.28 3.99 9.06", "Al 2.82 7.97 9.05", "Al 5.60 3.98 8.95", "Al 8.49 7.96 8.92", "Al 2.85 3.97 8.91", "Al 11.25 7.96 8.91"]}, "run_times": ["r²SCAN+rVV10 relaxation of the starting surface in our DFT code, with other functionals' single points (64 atoms): 290 s on 16 vCPUs (AMD EPYC).", "r²SCAN+rVV10 relaxations of a gas in our DFT code, with other functionals' single points, 8 runs (1 to 4 atoms): 29 to 1,596 s each on 8 vCPUs (AMD EPYC, Intel Xeon).", "relaxations with the treatment undone, on the learned potential PET-MAD-S (1.6): 43 s on 32 vCPUs (AMD EPYC 9755).", "r²SCAN+rVV10 relaxations of the surfaces that products leave behind, in our DFT code, with other functionals' single points, 2 runs (63 to 77 atoms): 539 to 1,739 s each on 32 vCPUs (AMD EPYC, AMD EPYC 9755).", "basin hopping on the learned potentials PET-MAD-XS and PET-MAD-S (1.6), 3 runs (80 atoms): 1,682 to 1,964 s each on 16 vCPUs (AMD EPYC, Intel Xeon).", "random changes to structures, with no calculation, 3 runs: 4 to 6 s each on 4 vCPUs (AMD EPYC, AMD EPYC 9755).", "relaxations with a learned potential, and not DFT, 5 runs (80 atoms): 1 to 31 s each on one shared H100.", "r²SCAN+rVV10 relaxations of a coverage's candidates in our DFT code, with other functionals' single points, 2 runs (80 atoms): 1,264 to 2,138 s each on 32 vCPUs (AMD EPYC 9755, Intel Xeon).", "a look for atoms to remove, on the learned potential PET-MAD-S (1.6): 67 s on 32 vCPUs (AMD EPYC 9755)."]}